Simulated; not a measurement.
{"formula": "PbCO3", "space_group": "Pnma", "property": "point defect", "of": {"defect": "F on O's site", "site": ["O", "8d", 0.0906, 0.0351, 0.8155]}, "method": {"name": "HSE06 supercell at one k-point, with the atoms held where r²SCAN left them after a search in PBEsol, and corrected for its size", "program": "VASP 6.6.1, with our DFT code for the band gap and the permittivities, and pydefect 0.10.1 for the correction"}, "notes": ["Charges from +1 to −1 were calculated, in a supercell of 80 atoms whose images lie 10.5 Å apart. There, at one mean-value k-point, away from Γ, VASP relaxed twelve defect structures with PBEsol, and then, with r²SCAN, the best at each charge that the defect held. A relaxation stops, often at its first step in the second functional, once it is predicted to gain under 4 meV more in the first or 8 meV in the second, and that gain is counted. One that runs out of steps may have up to 50 meV left. The size correction (after Kumagai and Oba) uses a static permittivity of 20 to 34 by axis. Of two sites it is on the one that is lowest at a charge of +1, by 0.03 eV in PBEsol. Its other charges were started only there, and on another site its levels may differ.", "Only the nearest neighbours are listed, so longer bonds may be left out.", "In such a compound of Pb, HSE06's gap may be too wide as well as too narrow, and the levels' depths err with it.", "The remaining notes are on the crystal's structure and ground state.", "The gap in r²SCAN is typically 20 to 30% too narrow, by our tests.", "With spin–orbit coupling a gap in r²SCAN is usually too narrow, so it needn't be nearer the real one than the gap without."], "structure": {"cell": {"a": 6.094, "b": 5.189, "c": 8.529}, "sites": [["Pb", "4c", 0.2459, 0.25, 0.0831], ["C", "4c", 0.0886, 0.25, 0.7397], ["O", "4c", 0.097, 0.25, 0.5888], ["O", "8d", 0.0906, 0.0351, 0.8155]], "relaxed_in": "r²SCAN", "starting_structure": "a calculated one from the Materials Project"}, "values": {"host_band_gap_eV": 4.63, "stable_charges": [1, -1], "transition_levels": [{"charges": "+1/-1", "above_valence_band_eV": 3.37, "below_conduction_band_eV": 1.26}]}, "ground_state": {"method": "r²SCAN", "program": "our DFT code", "energy_above_hull_meV_per_atom": 0, "magnetic_order": "none"}, "notes_on_the_results": {"notes": ["VASP then ran HSE06 on three of the defect's structures and on the perfect cell, with the atoms held. Those are the states that were stable in r²SCAN or might become so, and the hybrid hasn't tested any other charge. The valence-band top is the perfect cell's highest level, moved by r²SCAN's step from its k-point to the true top, and the gap of 4.6 eV is HSE06's by our DFT code. These values leave out spin–orbit coupling, which narrows the ground state's gap by 0.27 eV.", "As the Fermi level rises through the gap, the defect's charge goes from +1 to −1. (+1/−1) lies 3.37 eV above the valence-band top and 1.26 eV below the conduction-band bottom. It takes more than one electron at once (negative U), and there the charge 0 lies 0.56 eV higher.", "Counting from the valence-band top, the study from r²SCAN's energies, in the same gap, has (+1/−1) at 3.17 eV.", "At a charge of +1, it has 1 C at 1.45 Å, where O had 1 C at 1.29 Å. At a charge of −1, it has 3 Pb at 2.37 to 2.54 Å and 4 O at 2.58 to 2.86 Å, where O had 1 C at 1.29 Å, 2 O at 2.23 Å and 1 Pb at 2.67 Å (of which 1 C is now 3.12 Å away), and lies 0.9 Å off the site, and one C atom has moved 1.0 Å away from the defect's site.", "The remaining notes are on the crystal's structure and ground state.", "The crystal's relaxation began in space group P2_1/c with 20 atoms in the primitive cell, and ended within 0.03 Å of the higher symmetry of space group Pnma."], "on_the_method": {"known_error": "Twenty donors' levels were 0.13 eV from measured ones on average, but the eight deeper than 0.1 eV were 0.3 off and the worst 1.2."}}, "run_times": {"this_property": ["Our DFT code, r²SCAN single point, 2 runs (20 atoms): 13 s (36 k-points) and 24 s (144 k-points) on 4 vCPUs (AMD EPYC).", "Our DFT code, HSE06 single point with band energies (20 atoms, 24 k-points, bands at 1 k-point): 44 s on 16 vCPUs (AMD EPYC).", "Our DFT code, r²SCAN single point with band energies (20 atoms, 90 k-points, bands at 4 k-points): 19 s on 4 vCPUs (AMD EPYC).", "Our DFT code, r²SCAN DFPT Γ-point phonons, permittivity and Born charges with their ground state (20 atoms, 36 k-points, further k-points of its own for the field's response): 36 s on 16 vCPUs (AMD EPYC).", "pydefect, finite-size charge corrections, 13 runs: 2 to 4 s each on 4 vCPUs, summing to 29 s.", "Its runs, timed or not, include those on the perfect crystal, and the semilocal search for the defect's structures."]}}